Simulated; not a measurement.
{"formula": "YF3", "space_group": "Cmcm", "property": "infrared spectrum", "method": {"name": "r²SCAN, from the harmonic vibrations at Γ and the Born charges", "program": "dft", "known_error": "In our tests of r²SCAN on 200 measured infrared and Raman lines of 41 crystals, half of the frequencies were within 1.6% and nine in ten within 7%, soft ones worst, but no intensity was compared with a measurement."}, "notes": ["By symmetry, the optical modes are 4Ag + 3B1g + B2g + 4B3g, seen in Raman spectra alone; 3B1u + 3B2u + 2B3u, seen in infrared spectra alone; and Au, seen in neither.", "Only a few kinds of bond are examined in naming a mode's motion, so it may also stretch others.", "The lines are at their harmonic, transverse frequencies. Stability away from Γ wasn't calculated. Intensities are areas, averaged over directions and for a mole of the formula as it's written. A relative one has the largest as 100, and is null where symmetry forbids the line. Brackets give the direction of the field that is absorbed. Only the main shares of the kinetic energy are given.", "The remaining notes are on the crystal's structure and ground state.", "The gap of a halide in r²SCAN is typically 25 to 35% too narrow, by our tests."], "values": {"infrared_active_lines": 8, "strongest_line_cm-1": 246, "its_intensity_km_per_mol": 409, "total_intensity_km_per_mol": 1241, "highest_polar_longitudinal_frequency_cm-1": 506, "lines": [{"frequency_cm-1": 90, "symmetry": "Ag", "relative_intensity": null, "raman_active": true, "kinetic_energy": "Y 91%"}, {"frequency_cm-1": 135, "symmetry": "B1g", "relative_intensity": null, "raman_active": true, "kinetic_energy": "Y 88%"}, {"frequency_cm-1": 192, "symmetry": "B3g", "relative_intensity": null, "raman_active": true, "kinetic_energy": "F 65%, Y 35%"}, {"frequency_cm-1": 208, "symmetry": "B1u (∥ c)", "relative_intensity": 24, "raman_active": false, "kinetic_energy": "F 84%, Y 16%"}, {"frequency_cm-1": 230, "symmetry": "B1u (∥ c)", "relative_intensity": 26, "raman_active": false, "kinetic_energy": "F 90%"}, {"frequency_cm-1": 233, "symmetry": "B2u (∥ b)", "relative_intensity": 73, "raman_active": false, "kinetic_energy": "F 61%, Y 39%"}, {"frequency_cm-1": 246, "symmetry": "B3u (∥ a)", "relative_intensity": 100, "raman_active": false, "kinetic_energy": "F 64%, Y 36%", "motion": "stretches Y–F"}, {"frequency_cm-1": 248, "symmetry": "Au", "relative_intensity": null, "raman_active": false, "kinetic_energy": "F 100%"}, {"frequency_cm-1": 265, "symmetry": "B1g", "relative_intensity": null, "raman_active": true, "kinetic_energy": "F 91%", "motion": "stretches Y–F"}, {"frequency_cm-1": 270, "symmetry": "B3g", "relative_intensity": null, "raman_active": true, "kinetic_energy": "F 84%, Y 16%"}, {"frequency_cm-1": 284, "symmetry": "Ag", "relative_intensity": null, "raman_active": true, "kinetic_energy": "F 92%", "motion": "stretches Y–F"}, {"frequency_cm-1": 308, "symmetry": "B3u (∥ a)", "relative_intensity": 11, "raman_active": false, "kinetic_energy": "F 97%", "motion": "stretches Y–F"}, {"frequency_cm-1": 311, "symmetry": "B1u (∥ c)", "relative_intensity": 57, "raman_active": false, "kinetic_energy": "F 87%", "motion": "stretches Y–F"}, {"frequency_cm-1": 337, "symmetry": "B3g", "relative_intensity": null, "raman_active": true, "kinetic_energy": "F 86%"}, {"frequency_cm-1": 375, "symmetry": "B2u (∥ b)", "relative_intensity": 12, "raman_active": false, "kinetic_energy": "F 100%", "motion": "stretches Y–F"}, {"frequency_cm-1": 378, "symmetry": "B3g", "relative_intensity": null, "raman_active": true, "kinetic_energy": "F 64%, Y 36%"}, {"frequency_cm-1": 380, "symmetry": "B1g", "relative_intensity": null, "raman_active": true, "kinetic_energy": "F 97%", "motion": "stretches Y–F"}, {"frequency_cm-1": 382, "symmetry": "B2g", "relative_intensity": null, "raman_active": true, "kinetic_energy": "F 100%"}, {"frequency_cm-1": 401, "symmetry": "Ag", "relative_intensity": null, "raman_active": true, "kinetic_energy": "F 100%", "motion": "stretches Y–F"}, {"frequency_cm-1": 422, "symmetry": "Ag", "relative_intensity": null, "raman_active": true, "kinetic_energy": "F 99%"}, {"frequency_cm-1": 466, "symmetry": "B2u (∥ b)", "relative_intensity": 0, "raman_active": false, "kinetic_energy": "F 100%", "motion": "stretches Y–F"}]}, "structure": {"cell": {"a": 3.588, "b": 7.747, "c": 6.886}, "sites": [["Y", "4c", 0, 0.2511, 0.25], ["F", "4c", 0, 0.5506, 0.25], ["F", "8f", 0, 0.1565, 0.5663]], "relaxed_in": "r²SCAN", "starting_structure": "a calculated one from the Open Quantum Materials Database"}, "ground_state": {"method": "r²SCAN", "program": "dft", "energy_above_hull_meV_per_atom": 27, "magnetic_order": "none"}, "notes_on_the_results": {"notes": ["The Born charges, as means over directions and each element's atoms, are 3.75 for Y and −1.25 for F. A line's dipole needn't follow from the mean Born charges, since their principal values run from −1.71 to −0.74 for F.", "The remaining notes are on the crystal's structure and ground state.", "The crystal lies 27 meV per atom above another structure of this formula, a measured one (COD 4124705) in space group Pnma."]}, "run_times": {"this_property": ["r²SCAN DFPT Γ-point phonons, permittivity and Born charges with their ground state (8 atoms, 120 k-points, further k-points of its own for the field's response): 11 s on 16 vCPUs (AMD EPYC)."]}}